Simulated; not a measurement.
{"formula": "Ba4GaIr2O10", "space_group": "Cmc2_1", "property": "relaxed structure and formation energy", "method": {"name": "r²SCAN", "program": "Our DFT code, and our DFT code for spin–orbit coupling, in r²SCAN's locally collinear form", "known_error": "On oxides and halides in our tests, it missed measured formation enthalpies by 0.07 eV per atom and volumes by 1% on average. Its competing phases and elements may have used any of our builds. Put on one zero, their energies agreed within 0.13 meV per atom in nine of ten, but about one magnetic run in fifty ended in another state."}, "notes": ["A learned potential took the relaxation's first steps, and DFT finished it. No distortion of lower symmetry was looked for, except any that an order of spins or orbitals brings, so the crystal may be unstable against one.", "The values with spin–orbit coupling rest on a further run, with no atom moved and the spins started along c. All the others leave it out. In our tests on six compounds, our DFT code and VASP differed by 0.01 eV per atom on average in the coupling's effect on the formation energy.", "The hull is built from a list of measured and predicted phases of these elements, in the same method. Most of those were relaxed by a learned potential and then loosely by DFT, which in a few left the potential's cell as it was.", "In our tests the cohesive energies of 22 transition metals missed by 0.4 eV per atom on average, and a compound carries its elements' errors in proportion.", "A label such as Ba1 counts that element's sites, in the structure's order.", "The formation energy is relative to bcc Ba, α-Ga, fcc Ir and O₂ molecules.", "Our list of phases has no other structure of this formula, so none was compared.", "Its gap is called direct or indirect in the zone of the magnetic cell, which is twice as large as the crystal's primitive cell and folds its bands.", "r²SCAN can choose the wrong magnetic order, or give one to a crystal that really has none."], "caution": "Some of these results are doubtful; see the notes after them.", "structure": {"cell": {"a": 5.746, "b": 13.438, "c": 13.054}, "sites": [["Ba", "4a", 0, 0.0061, 0], ["Ba", "4a", 0, 0.2126, 0.2379], ["Ba", "4a", 0, 0.2861, 0.521], ["Ba", "4a", 0, 0.4874, 0.7639], ["Ga", "4a", 0, 0.3904, 0.0348], ["Ir", "4a", 0, 0.1301, 0.7342], ["Ir", "4a", 0, 0.2447, 0.8844], ["O", "4a", 0, 0.0145, 0.2239], ["O", "4a", 0, 0.2064, 0.03], ["O", "4a", 0, 0.2863, 0.733], ["O", "4a", 0, 0.4739, 0.5468], ["O", "8b", 0.221, 0.354, 0.92], ["O", "8b", 0.2287, 0.1333, 0.8498], ["O", "8b", 0.2471, 0.1378, 0.6315]], "relaxed_in": "r²SCAN", "before_relaxation": {"source": "a guess, made by putting other elements into another crystal's structure, and relaxing or resizing it with learned potentials", "space_group": "Cmc2_1", "cell": {"a": 5.791, "b": 13.302, "c": 13.135}, "sites": [["Ba", "4a", 0, 0.0053, 0], ["Ba", "4a", 0, 0.2128, 0.2436], ["Ba", "4a", 0, 0.2876, 0.5239], ["Ba", "4a", 0, 0.4907, 0.7656], ["Ga", "4a", 0, 0.3849, 0.0401], ["Ir", "4a", 0, 0.132, 0.7386], ["Ir", "4a", 0, 0.2466, 0.8838], ["O", "4a", 0, 0.0131, 0.232], ["O", "4a", 0, 0.2159, 0.03], ["O", "4a", 0, 0.2888, 0.7346], ["O", "4a", 0, 0.477, 0.5489], ["O", "8b", 0.2212, 0.3545, 0.9203], ["O", "8b", 0.2363, 0.1368, 0.853], ["O", "8b", 0.2462, 0.1379, 0.6357]]}}, "values": {"formation_energy_eV_per_atom": -2.142, "energy_above_hull_meV_per_atom": 13, "cohesive_energy_eV_per_atom": 5.3, "band_gap_eV": 0.16, "gap_is_direct": false, "least_direct_gap_eV": 0.2, "density_g_per_cm3": 7.67, "volume_Å3_per_atom": 14.82, "magnetic_order": "antiferromagnetic", "kind_of_order_is_decided_in_this_method": true, "net_moment_μB_per_formula_unit": 0.0, "formation_energy_with_spin_orbit_eV_per_atom": -2.153, "band_gap_with_spin_orbit_eV": 0.17, "dimensions_of_bonding": 3, "is_polar": true, "nearest_neighbours_Å": {"Ga–O": 1.83, "Ir–O": 1.95, "Ba–O": 2.55}, "neighbours": {"Ba1, Ba2 and Ba4": "10 O at 2.67 to 3.03 Å [more O from 3.61 Å]", "Ba3": "10 O at 2.55 to 2.93 Å", "Ga": "6 O (5 at 1.83 to 2.02 and 1 at 2.47 Å) [GaO₅ square pyramid]", "Ir1 and Ir2": "6 O at 1.95 to 2.10 Å and 1 Ir at 2.49 Å [IrO₆ octahedron, angles 79 to 100°]", "O1": "1 Ir at 1.95 Å and 4 Ba (1 at 2.67, 2 at 2.92 and 1 at 2.93 Å)", "O2": "1 Ir at 1.97 Å, 1 Ga at 2.47 Å and 4 Ba (1 at 2.71, 1 at 2.72 and 2 at 2.88 Å)", "O3 and O6": "2 Ir at 2.00 to 2.10 Å (74 to 76° apart) and 4 Ba at 2.73 to 2.98 Å", "O4": "1 Ga at 1.83 Å and 4 Ba (1 at 2.55, 1 at 2.84 and 2 at 2.95 Å)", "O5 and O7": "1 Ir at 1.96 to 2.00 Å, 1 Ga at 1.96 to 2.02 Å (Ir–O–Ga 87 to 166°) and 4 Ba at 2.80 to 3.03 Å"}, "shortest_distances_of_other_pairs_Å": {"Ga–Ir": 2.77, "Ba–Ga": 3.3, "Ba–Ir": 3.41, "Ba–Ba": 3.83}, "lowest_mixture_of_other_formulas": [{"formula": "Ba4Ir3O10", "space_group": "P2_1/c", "share_of_atoms": 0.4, "formation_energy_eV_per_atom": -1.971, "structure_is_from": "the Materials Project"}, {"formula": "Ba5GaIr2O11", "space_group": "Pnma", "share_of_atoms": 0.224, "formation_energy_eV_per_atom": -2.243, "structure_is_by_analogy": true}, {"formula": "Ba2IrO5", "space_group": "Pnma", "share_of_atoms": 0.188, "formation_energy_eV_per_atom": -2.066, "structure_is_from": "Alexandria"}, {"formula": "Ba3Ga4O9", "space_group": "P-1", "share_of_atoms": 0.188, "formation_energy_eV_per_atom": -2.528, "structure_is_from": "the Materials Project"}], "energy_above_that_mixture_meV_per_atom": 13}, "notes_on_the_results": {"notes": ["Through its 10 O, each Ba shares faces with 5 to 6 Ba, 1 to 2 Ga and 2 to 4 Ir, edges with 2 to 4 Ba, 0 to 1 Ga and 0 to 1 Ir, and corners with 6 Ba, 0 to 2 Ga and 2 to 3 Ir. Through its 6 O, Ga shares faces with 6 Ba and 1 Ir, an edge with 1 Ba, and corners with 4 Ba and 2 Ir. Through its 6 O, Ir1 shares faces with 6 Ba and 1 Ir, an edge with 1 Ba, and corners with 4 Ba and 2 Ga. Through its 6 O, Ir2 shares faces with 6 Ba, 1 Ga and 1 Ir, and corners with 6 Ba.", "The relaxed crystal is itself among the listed phases, one built by analogy with a form of Ba₄AlIr₂O₁₀.", "Spin–orbit coupling changes the gap by at most a third, and on average narrows the direct gaps by under a third of the least one, so the bands are taken not to be inverted by it.", "The two runs' gaps are 0.17 eV with the coupling and 0.17 eV without it. The gap with the coupling is given as it stands, so its difference from the ground state's own gap includes the change of PAW data. With the coupling, single spins ended up to 79° from their starting order and axis, so its changes include that.", "With spin–orbit coupling, Ir's spin density can point many ways within each atom, and r²SCAN has no unique form for that. The run with it takes the locally collinear form, which follows the spin's direction at each point. The gap and Ir's spin can depend strongly on that choice, and on the code. The projected form, which is our DFT code's default and takes only the spin along one axis, tends to give narrower gaps, and the multicollinear form wider ones. None is known to be the most accurate. We haven't tested this form's energies or densities of states against another code.", "In r²SCAN, a gap as narrow as this crystal's is often half the real one, or less."]}, "run_times": {"relaxation_and_ground_state": ["The learned potential PET-MAD, first guess at the structure, which DFT may not use (34 atoms): 16 s on 4 vCPUs (AMD EPYC).", "Our DFT code, r²SCAN single point, 15 runs: from 17 s (34 atoms, 81 k-points, light settings) to 3.2 min (68 atoms, 96 k-points, spin-polarised) on 16 vCPUs (AMD EPYC), summing to 16 min.", "Our DFT code, r²SCAN relaxation, 2 runs (spin-polarised): 84 s (68 atoms, 20 k-points, 5 steps) and 1.9 min (34 atoms, 80 k-points, 9 steps) on 16 vCPUs (AMD EPYC).", "Our DFT code, r²SCAN single point with band energies, 3 runs (68 atoms, 96 k-points, spin-polarised): from 2.7 min (bands at 21 k-points) to 6.2 min (bands at 78 k-points) on 16 vCPUs (AMD EPYC), summing to 12 min.", "Our DFT code, r²SCAN single point with band energies (68 atoms, 12 k-points, bands at 14 k-points, spin-polarised): 77 s on 16 vCPUs (Intel Xeon).", "Our DFT code, r²SCAN+SOC single point with band energies (68 atoms, 12 k-points, bands at 14 k-points, with a search for the band edges over many further k-points): 27 min on 16 vCPUs (Intel Xeon).", "Together these used 16 vCPU-hours."]}}